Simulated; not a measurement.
{"formula": "ZrS3", "space_group": "P2_1/m", "property": "the optical frequencies, with the atoms that move in each", "method": {"name": "lattice dynamics at Γ, starting from the crystal as relaxed in LDA", "program": "our DFT code", "run_in": "LDA", "as_run": ["Our DFT code calculated the vibrations at Γ by perturbation theory in LDA, for the relaxed crystal."], "in_general": "The harmonic frequencies at the zone centre of the primitive cell are calculated in the ground state's own method and magnetic order, for a metal or an insulator. They leave out the longitudinal shift, anharmonicity and the rest of the zone, so they can't show that a crystal is stable. Against 15 or more crystals' measurements, r²SCAN's and HSE06's highest frequency was typically 2 or 3% off, more if soft. Our DFT code gives the force constants, or VASP the forces on displaced atoms, from which our own scripts take them. The scripts impose the crystal's symmetry and the acoustic sum rule, and find the modes."}, "notes": ["Our DFT code calculated the vibrations at Γ by perturbation theory in LDA, for the relaxed crystal."], "structure": {"cell": {"a": 5.017, "b": 3.576, "c": 8.813, "beta": 97.1}, "sites": [["Zr", "2e", 0.2159, 0.25, 0.343], ["S", "2e", 0.0317, 0.25, 0.8317], ["S", "2e", 0.6187, 0.25, 0.8351], ["S", "2e", 0.7376, 0.25, 0.4441]], "relaxed_in": "LDA", "starting_structure": "a calculated one from the Materials Project"}, "values": {"lowest_optical_vibration_at_Γ_in_cm⁻¹": 76, "highest_vibration_at_Γ_without_the_longitudinal_shift_in_cm⁻¹": 509}, "notes_on_the_results": {"notes": ["Optical vibrations at Γ in cm⁻¹, each with the element that has the largest share of its kinetic energy: 76 (89% S), 80 (90% S), 95 (52% Zr), 114 (55% Zr), 141 (100% S), 148 (100% S), 149 (51% Zr), 216 (99% S), 219 (95% S), 247 (99% S), 249 (57% S), 251 (51% Zr), 273 (79% S), 274 (78% S), 278 (73% S), 318 (82% S), 321 (59% S), 340 (85% S), 348 (72% S), 505 (99% S), 509 (98% S). In a polar crystal these are the transverse frequencies.", "Each element's frequency in cm⁻¹, if one of its atoms moved in every primitive cell, all in step, with the other atoms held, as a root mean square over sites and directions: Zr 208 and S 269. That leaves out the forces between an atom and its own copies, the nearest 3.6 Å away, so an atom that moved alone could be far faster. The root mean square of all the frequencies at Γ, with the three acoustic ones as zero, is 255 cm⁻¹."]}, "run_times": {"this_calculation": ["Our DFT code, LDA DFPT Γ-point phonons with their ground state (8 atoms, 150 k-points): 8 s on 16 vCPUs (AMD EPYC)."]}}